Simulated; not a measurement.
{"series": "The resistance of the (338)[1-10] symmetric tilt boundary in C11b conductors", "what_changes": "the conductor, and with it any crystal structure and the boundary's lowest form, such as which element lies on its plane", "about": "These values are gathered from the members' own records, and the series may have further members that aren't given here. A pair of members is compared in the methods that have both. The methods disagree on it if two put it in opposite orders, each by more than any stated margin, and it's otherwise too close to tell if one is within that margin. Signs are counted likewise. A percentage is null where the mean size is within the margin. Agreement between methods doesn't show that they're right.", "quantities": [{"quantity": "the specific resistance at 300 K, in fΩ m²", "methods_and_checks": ["Landauer transmission from plane-wave DFT, in r²SCAN, PBEsol and LAK (the meta-GGA of Lebeda, Aschebrock and Kümmel), across one flat, ordered boundary that r²SCAN relaxed from potentials' proposals. The resistance leaves out the perfect crystals' ballistic one. We found no usable measurement of the resistance of a boundary or fault in such a compound. On elemental metals' clean boundaries this method missed its lab check, as in earlier studies, since real polycrystals resisted up to several times as much."], "members": [{"member": "MoSi2 (C11b)", "note": "In r²SCAN, PBEsol and LAK: a crystal has few channels. In the transmission's longer slab r²SCAN leaves a force of 0.17 eV/Å on a relaxed atom.", "r²SCAN": 5.05, "PBEsol": 4.91, "LAK": 5.52}, {"member": "WSi2 (C11b)", "note": "Few or none of the search's random starts led straight to this form, so a lower one may well exist. In r²SCAN, PBEsol and LAK: a crystal has few channels. In the transmission's longer slab r²SCAN leaves a force of 0.21 eV/Å on a relaxed atom.", "r²SCAN": 20.2, "PBEsol": 18.6, "LAK": 20.6}], "agreement": {"margin": 0.02, "all methods": {"on_each_member's_sign": {"agree": 2, "disagree": 0}, "on_each_pair's_order": {"agree": 1, "disagree": 0}}, "PBEsol against r²SCAN": {"on_each_member's_sign": {"agree": 2, "disagree": 0}, "on_each_pair's_order": {"agree": 1, "disagree": 0}, "mean_difference": -0.87, "mean_absolute_difference_as_percent_of_the_mean_size": 6.9, "mean_absolute_difference_in_changes_between_members_as_percent_of_their_mean_size": 9.6}, "LAK against r²SCAN": {"on_each_member's_sign": {"agree": 2, "disagree": 0}, "on_each_pair's_order": {"agree": 1, "disagree": 0}, "mean_difference": 0.435, "mean_absolute_difference_as_percent_of_the_mean_size": 3.4, "mean_absolute_difference_in_changes_between_members_as_percent_of_their_mean_size": 0.5}}}]}